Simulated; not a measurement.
{"formula": "Ta4MnSi", "space_group": "P4/mcc", "property": "orbital make-up of the electronic states", "method": {"name": "r²SCAN, with Löwdin's projections of the states", "program": "our DFT code", "known_error": "In our tests on 61 crystals, our DFT code and VASP agreed within 0.05 eV on a centre and 1 point on a share nine times in ten, but another choice of orbitals often changes a share by 10 to 60% of itself, and typically moves a centre by 0.1 eV, or by 0.3 for an early metal's d and 0.7 for a metal's p."}, "notes": ["Our DFT code projects the states on free atoms' orbitals, made orthogonal by Löwdin's method, and our own script averages over energy, so counts and shares are approximate.", "A shell's centre is the mean energy of the middle 80% of its filled states, over all its element's atoms, and its marks are the means around their 10% and 90% points. Its count includes its share of the bonds, so a formally empty shell has one too.", "Energies are from the Fermi level, and states are counted down to −12 eV, or −17 for Ta 5d and Si 3p. A shell may have gaps between its marks, so its centre is a mean and needn't be a level. Weight in a distant band can pull a mark far out, and the centre too.", "Densities of states are of both spins, and are converged to about 5%, except beside narrow peaks and in dips. Those at the Fermi level are averaged over about 0.1 eV, so beside a steep edge they take in its tail.", "The rest of the states lies in shells that aren't named, such as most elements' outer s, or in no orbital, as between the atoms. Most metals' empty p shells aren't projected on, so their neighbours' counts and shares take in part of that weight.", "These states are calculated without spin–orbit coupling, which would split Ta 5d.", "The remaining notes are on the crystal's structure and ground state.", "r²SCAN can give a metal moments that are too large, or that the real one lacks, and can choose the wrong order."], "values": {"filled_shells": {"Ta 5d": {"electrons_per_atom": 4.0, "centre_eV": -2.17, "lower_mark_eV": -4.7, "upper_mark_eV": -0.5}, "Mn 3d": {"electrons_per_atom": 5.7, "centre_eV": -2.25, "lower_mark_eV": -3.8, "upper_mark_eV": -0.7}, "Si 3p": {"electrons_per_atom": 3.0, "centre_eV": -4.17, "lower_mark_eV": -7.9, "upper_mark_eV": -1.5}}, "states_at_the_fermi_level_per_eV_per_atom": 0.79, "mean_states_per_eV_per_atom_in_ranges_from_the_fermi_level": {"−1.5 to 0 eV": 0.95, "−0.3 to 0 eV": 0.8, "0 to 0.3 eV": 0.74, "0 to 1.5 eV": 0.69}, "shares_at_the_fermi_level_percent": {"Ta 5d": 69, "Mn 3d": 15, "Si 3p": 2, "the rest": 14}, "states_at_the_fermi_level_per_eV_per_atom_of_its_element": {"Ta 5d": 0.81, "Mn 3d": 0.7, "Si 3p": 0.12}}, "structure": {"cell": {"a": 6.212, "c": 5.046}, "sites": [["Ta", "8m", 0.1547, 0.3341, 0], ["Mn", "2a", 0, 0, 0.25], ["Si", "2c", 0.5, 0.5, 0.25]], "relaxed_in": "r²SCAN", "starting_structure": "a calculated one from the Alexandria database"}, "ground_state": {"method": "r²SCAN", "program": "our DFT code", "energy_above_hull_meV_per_atom": 92, "magnetic_order": "antiferromagnetic"}, "notes_on_the_results": {"notes": ["Within 1.5 eV of the Fermi level the density of states, per eV and atom and averaged over about 0.1 eV, is highest (1.22) at −0.95 eV. Within 1.5 eV of the Fermi level it is lowest (0.50) at +0.40 eV."]}, "run_times": {"this_property": ["Our DFT code, r²SCAN single point with density of states (24 atoms, 112 k-points, 832-point k-mesh for the density of states, spin-polarised): 2.2 min on 16 vCPUs (Intel Xeon)."]}}